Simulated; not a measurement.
{"formula": "PdAu3Sn6", "space_group": "P3m1", "property": "relaxed structure and formation energy", "method": {"name": "r²SCAN", "program": "dft", "known_error": "On alloys and other crystals with few anions or none in our tests, it missed measured formation enthalpies by 0.05 eV per atom and volumes by 1.5% on average. Its competing phases and elements may have used any of our builds. Put on one zero, their energies agreed within 0.13 meV per atom in nine of ten, but about one magnetic run in fifty ended in another state."}, "notes": ["A learned potential took the relaxation's first steps, and DFT finished it. No distortion of lower symmetry was looked for, except any that an order of spins or orbitals brings, so the crystal may be unstable against one.", "The values with spin–orbit coupling rest on a further run, with no atom moved. All the others leave it out.", "The hull is built from a list of measured and predicted phases of these elements, in the same method. Most of those were relaxed by a learned potential and then loosely by DFT, which in a few left the potential's cell as it was.", "In our tests the cohesive energies of 22 transition metals missed by 0.4 eV per atom on average, and a compound carries its elements' errors in proportion.", "The states at the Fermi level are averaged over about 0.1 eV.", "A label such as Au1 counts that element's sites, in the structure's order.", "The formation energy is relative to fcc Pd (ferromagnetic in r²SCAN, unlike the real metal; the moments lower that metal by about 10 meV per Pd atom), fcc Au and grey Sn.", "r²SCAN puts grey tin, the reference for Sn, about 0.1 eV per atom too far below white tin, the metal (against the real difference in Mehl et al., arXiv:2010.07168). So a metal's formation energy can be about 0.1 eV too high for each Sn atom, as our fit to measured intermetallics also finds, with a wide scatter. That changes its energy above the hull only where elemental Sn is a competing phase."], "values": {"formation_energy_eV_per_atom": -0.165, "energy_above_hull_meV_per_atom": 25, "cohesive_energy_eV_per_atom": 3.56, "band_gap_eV": 0.0, "states_at_fermi_level_per_eV_per_atom": 0.37, "unenhanced_sommerfeld_coefficient_mJ_per_K2_per_mol_of_atoms": 0.88, "density_g_per_cm3": 9.91, "volume_Å3_per_atom": 23.61, "magnetic_order": "none", "formation_energy_with_spin_orbit_eV_per_atom": -0.171, "band_gap_with_spin_orbit_eV": 0.0, "states_at_fermi_level_with_spin_orbit_per_eV_per_atom": 0.37, "dimensions_of_bonding": 3, "is_polar": true, "nearest_neighbours_Å": {"Pd–Sn": 2.72, "Au–Sn": 2.79}, "neighbours": {"Pd": "7 Sn (1 at 2.72, 3 at 2.75 and 3 at 2.91 Å) and 1 Au at 2.79 Å", "Au1": "7 Sn (3 at 2.79, 1 at 2.87 and 3 at 3.04 Å) and 1 Pd at 2.79 Å", "Au2 and Au3": "7 Sn at 2.79 to 3.01 Å and 1 Au at 2.85 Å", "Sn1 and Sn3": "4 Au at 2.79 to 2.88 Å and 6 Sn at 3.26 to 3.61 Å", "Sn2": "1 Pd at 2.72 Å, 3 Au at 2.81 Å and 6 Sn (3 at 3.24 and 3 at 3.55 Å)", "Sn4": "3 Pd at 2.75 Å, 1 Au at 2.90 Å and 6 Sn (3 at 3.24 and 3 at 3.34 Å)", "Sn5": "3 Pd at 2.91 Å, 3 Au at 3.04 Å and 6 Sn (3 at 3.34 and 3 at 3.61 Å)", "Sn6": "6 Au (3 at 2.97 and 3 at 3.01 Å) and 6 Sn (3 at 3.55 and 3 at 3.57 Å)"}, "lowest_mixture_of_other_formulas": [{"formula": "PdAu2Sn4", "space_group": "C2/m", "share_of_atoms": 0.7, "formation_energy_eV_per_atom": -0.231, "structure_is_from": "Alexandria"}, {"formula": "Au2Sn3", "space_group": "Pnma", "share_of_atoms": 0.25, "formation_energy_eV_per_atom": -0.115, "structure_is_from": "our own calculations"}, {"formula": "Sn", "share_of_atoms": 0.05}], "energy_above_that_mixture_meV_per_atom": 25}, "structure": {"cell": {"a": 4.548, "c": 13.178}, "sites": [["Pd", "1a", 0, 0, 0], ["Au", "1a", 0, 0, 0.2119], ["Au", "1b", "1/3", "2/3", 0.5016], ["Au", "1b", "1/3", "2/3", 0.7179], ["Sn", "1a", 0, 0, 0.4297], ["Sn", "1a", 0, 0, 0.7939], ["Sn", "1b", "1/3", "2/3", 0.2832], ["Sn", "1b", "1/3", "2/3", 0.9383], ["Sn", "1c", "2/3", "1/3", 0.0953], ["Sn", "1c", "2/3", "1/3", 0.6128]], "relaxed_in": "r²SCAN", "before_relaxation": {"source": "a calculated one, made by putting other elements into a structure from the Materials Project or the Crystallography Open Database and relaxing it with the learned potential PET-OMat", "space_group": "P3m1", "cell": {"a": 4.588, "c": 13.357}, "sites": [["Pd", "1a", 0, 0, 0], ["Au", "1a", 0, 0, 0.211], ["Au", "1b", "1/3", "2/3", 0.5028], ["Au", "1b", "1/3", "2/3", 0.7178], ["Sn", "1a", 0, 0, 0.4285], ["Sn", "1a", 0, 0, 0.794], ["Sn", "1b", "1/3", "2/3", 0.2835], ["Sn", "1b", "1/3", "2/3", 0.9384], ["Sn", "1c", "2/3", "1/3", 0.097], ["Sn", "1c", "2/3", "1/3", 0.6119]]}}, "notes_on_the_results": {"notes": ["Another structure of this formula, one from Alexandria in space group P2_1/c, lies 30 meV per atom above the crystal.", "No lower state came from starting with parallel spins."]}, "run_times": {"relaxation_and_ground_state": ["r²SCAN single point, 5 runs (10 atoms): from 11 s (144 k-points, light settings) to 37 s (484 k-points) on 4 vCPUs (Intel Xeon), summing to 2.0 min.", "r²SCAN relaxation (10 atoms, 192 k-points, 4 steps): 13 s on 16 vCPUs (Intel Xeon).", "r²SCAN single point with band energies (10 atoms, 225 k-points, bands at 111 k-points): 27 s on 16 vCPUs (Intel Xeon).", "r²SCAN single point with density of states (10 atoms, 144 k-points, 1,152-point k-mesh for the density of states): 19 s on 16 vCPUs (Intel Xeon).", "r²SCAN+SOC single point with density of states (10 atoms, 144 k-points, 1,152-point k-mesh for the density of states): 56 s on 16 vCPUs (Intel Xeon).", "Together these used 39 vCPU-minutes."]}}